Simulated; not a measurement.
{"formula": "YCo4Ga8", "space_group": "I4/mmm", "property": "magnetic moments under pressure", "method": {"name": "r²SCAN, from cells of slightly less and more volume with the shape and atoms relaxed, at 0 K", "program": "dft", "known_error": "In our tests of r²SCAN on three strongly magnetic metals, the net moment's fall with pressure was within 12% of the measured one in two of them, but three times too small in YFe₂, and in 29 crystals whose d ln m/d ln V was 1 or more, another meta-GGA found no magnetic order in half, and typically differed by a factor of two in the rest."}, "notes": ["The remaining notes are on the crystal's structure and ground state.", "r²SCAN puts the magnetic metals Cr, Fe and Co too low in energy beside many of their compounds, so one that has been made can seem unstable, most of all where that element is among its competing phases.", "r²SCAN can give a metal moments that are too large, or that the real one lacks, and can choose the wrong order."], "caution": "Some of these results are doubtful; see the notes after them.", "structure": {"cell": {"a": 8.541, "c": 5.06}, "sites": [["Y", "2a", 0, 0, 0], ["Co", "8f", 0.25, 0.25, 0.25], ["Ga", "8i", 0.343, 0, 0], ["Ga", "8j", 0.2784, 0.5, 0]], "relaxed_in": "r²SCAN", "starting_structure": "a calculated one from the Alexandria database"}, "values": {"log_moment_slope_with_log_volume": 2.91, "hydrostatic_bulk_modulus_GPa": 121}, "ground_state": {"method": "r²SCAN", "program": "dft", "energy_above_hull_meV_per_atom": 43, "magnetic_order": "antiferromagnetic", "kind_of_order_is_decided_in_this_method": false}, "notes_on_the_results": {"notes": ["With 2% less and more volume (steps of 0.02 in ln V), and the shape and atoms relaxed, in the same magnetic order, the pressure changes by +2.56 and −2.27 GPa, which is a bulk modulus of 121 GPa. Each 1% of volume changes a by 0.32% and c by 0.37%.", "The integral of the spin density's size, which is 0.40 μB per atom, changes by −5.59% when squeezed and by +6.06% when stretched, so d ln m/d ln V is 2.91.", "Its elastic constants didn't settle whether the structure is mechanically stable, and these results are for it with its symmetry kept.", "The remaining notes are on the crystal's structure and ground state.", "The magnetic order is undecided, since the lowest states are too close to rank with confidence.", "In its magnetic order, a distortion strains the crystal by up to 0.4% and shifts atoms by up to 0.02 Å, which is averaged out in the structure that is given."]}, "run_times": {"this_property": ["r²SCAN relaxation in a fixed cell, 6 runs (26 atoms, 224 k-points, spin-polarised): from 2.4 min to 4.8 min (both of those: 3 steps) on 16 vCPUs, summing to 21 min."]}}